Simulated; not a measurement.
{"formula": "NiPtSi2", "space_group": "P2_1/m", "property": "vacancy", "of": {"defect": "Ni vacancy", "charge": 0}, "method": {"name": "r²SCAN supercell, relaxed in a fixed cell", "program": "dft", "known_error": "In 25 pure metals the vacancy's energy was 0.3 eV from the measured one on average and up to 1.1 eV off; no alloy or metallic compound was checked, and of magnetic compounds only two oxides, whose O vacancies were 0.3 and 0.9 eV too high."}, "notes": ["It is in a supercell of 64 atoms that repeats every 10.5 Å.", "In the compound the chemical potential of Ni is at most its element's, and wherever it is lower, the vacancy costs less by as much.", "The values leave out spin–orbit coupling."], "structure": {"cell": {"a": 5.298, "b": 3.489, "c": 5.858, "beta": 90.32}, "sites": [["Ni", "2e", 0.0045, 0.25, 0.3078], ["Pt", "2e", 0.5011, 0.25, 0.1994], ["Si", "2e", 0.1608, 0.25, 0.918], ["Si", "2e", 0.7023, 0.25, 0.5812]], "relaxed_in": "r²SCAN", "starting_structure": "an ordered model of a disordered alloy, made by putting other elements into a structure from the Materials Project or the Crystallography Open Database and relaxing it with the learned potential PET-OMat"}, "values": {"formation_energy_with_its_atom_put_in_its_element_eV": 1.51, "the_same_with_no_atom_moved_eV": 1.86, "element_as": "ferromagnetic fcc Ni (space group Fm-3m)", "change_of_net_moment_muB": 0.0}, "ground_state": {"method": "r²SCAN", "program": "dft", "energy_above_hull_meV_per_atom": 0, "magnetic_order": "none"}, "notes_on_the_results": {"notes": ["Relaxing moves the nearest atoms: 6 Si by 0.05 to 0.19 Å inwards; 1 Pt by 0.04 Å inwards.", "A learned potential (PET-OMat) gave DFT its first guess, and found no other low minimum by pushing the atoms around this vacancy."]}, "run_times": {"this_property": ["The learned potential PET-OMat, relaxations of a supercell with a vacancy (63 atoms, 1 defect position): 39 s on 16 vCPUs (AMD EPYC).", "r²SCAN relaxation in a fixed cell (63 atoms, 3×3×3 k-mesh, 5 steps): 5 s on one H100 GPU.", "r²SCAN relaxation in a fixed cell (64 atoms, 3×3×3 k-mesh, 5 steps): 57 s on 16 vCPUs (AMD EPYC).", "r²SCAN single point, 4 runs: from 10 s (8 atoms, 216 k-points) to 5.4 min (63 atoms, 3×3×3 k-mesh, spin-polarised) on 4 vCPUs (Intel Xeon), summing to 9.6 min.", "r²SCAN single point, 2 runs (63 atoms): 5 s (3×3×3 k-mesh, spin-polarised) and 7 s (180 k-points) on one H100 GPU.", "Together these used 64 vCPU-minutes and 17 s of an H100.", "Its runs, timed or not, include those on the perfect crystal, but not any shared ones behind its element's energy."]}}